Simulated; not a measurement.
{"formula": "HfPd9Sn2", "space_group": "P4/mmm", "property": "optical response and colour of a metal", "method": {"name": "r²SCAN", "program": "dft", "known_error": "In our tests on 21 metals, its reflectance near 633 nm missed the measured one by 4 percentage points in the median, but by 19 to 28 in copper, TiN and AuAl₂, and in an earlier test by 38 in VN."}, "notes": ["The spectrum is that of independent particles, without local fields or spin–orbit coupling. The free electrons' damping isn't calculated, but taken as 0.1 eV. The transitions between bands are smeared by 0.1 eV, and their lifetimes, which would smooth peaks and dips, are left out.", "A reflectance is a flat surface's at normal incidence, and the colour is that of its mirror reflection in daylight. They and ε are means over polarisations. The film is free-standing and has that mean ε, and the sunlight is AM1.5G. The sphere is far smaller than the wavelength, and a value for a range is a mean over photon energy. The dip is the lowest clear local minimum from 390 to 750 nm, and its place is only rough.", "The lowest plasmon is taken as the first energy at which ε₁ rises through zero with an ε₂ under 2, or under 5 if that zero is sharp."], "structure": {"cell": {"a": 3.996, "c": 11.982}, "sites": [["Hf", "1a", 0, 0, 0], ["Pd", "1c", 0.5, 0.5, 0], ["Pd", "2e", 0, 0.5, 0.5], ["Pd", "2h", 0.5, 0.5, 0.3327], ["Pd", "4i", 0, 0.5, 0.1633], ["Sn", "2g", 0, 0, 0.3333]], "relaxed_in": "r²SCAN", "starting_structure": "a calculated one from the Alexandria database"}, "values": {"unscreened_plasma_energy_of_free_electrons_eV": 2.76, "least_unscreened_plasma_energy_over_polarisations_eV": 2.52, "polarisation_of_plasmon_and_onset": "across c", "lowest_plasmon_eV": null, "interband_onset_eV": null, "reflectance_percent": {"450 nm": 60, "550 nm": 62, "633 nm": 60, "650 nm": 61}, "permittivity_at_633_nm": {"ε1": -0.78, "ε2": 30}, "dip_in_reflectance": {"wavelength_nm": 600, "reflectance_percent": 59}, "interband_ε2": {"0.5 eV": 29, "0.75 eV": 36, "1 eV": 45, "1.25 eV": 38, "1.5 eV": 44, "2 eV": 29, "3 eV": 14, "5 eV": 7.0}, "plasmonic_quality_−ε1/ε2_at_633_nm": 0.03, "colour_CIELAB": {"L*": 83, "a*": -4, "b*": 1, "C*": 4}, "sunlight_absorbed_by_an_opaque_piece_percent": 39, "daylight_through_a_10_nm_film_percent": 14, "width_of_hyperbolic_range_eV": 0.0, "absorption_of_a_small_sphere_in_water_um2_per_um3": {"400 to 700 nm": 13, "700 to 1350 nm": 3.0}, "mean_interband_ε2_from_800_to_2500_nm": 39}, "ground_state": {"method": "r²SCAN", "program": "dft", "energy_above_hull_meV_per_atom": 0, "magnetic_order": "none"}, "notes_on_the_results": {"notes": ["The free electrons' plasma energy is 2.76 eV (2.9 across c and 2.5 along c). The plasmon is given for light polarised across c, where the crystal conducts best. That polarisation's ε₁ first rises through zero at 0.37 eV, but with an ε₂ of 40 that is too damped to count as a plasmon. That polarisation has no plasmon up to 24 eV.", "Up to 8 eV, the mean ε₂ of the transitions between bands has a local peak of 45 at 1.0 eV. For light polarised across c, the ε₂ of the transitions between bands is already over 1 at 0.3 eV, the lowest energy that is looked at, so no onset is given.", "At 633 nm, by axis, ε is −2.0 + 31i across c and 1.6 + 27i along c. Depending on the polarisation, it reflects 62% across c and 58% along c, a contrast of 4 points.", "The absorption of a small sphere of it in water has no strong, clear peak between 0.5 and 5 eV, but rises to 73 μm² per μm³ by 5 eV. The sphere's plasmon needs ε₁ near −3.5 and a small ε₂.", "From 1.68 eV to 2.25 eV, ε₁ is negative for one polarisation and positive for another. But to count as hyperbolic it has to be larger in size than ε₂ in both, and no such range is 0.05 eV wide. Within that stretch it comes nearest at 2.21 eV, where ε is −2.7 + 28i across c and 3.6 + 35i along c."]}, "run_times": {"this_property": ["r²SCAN single point with independent-particle optics (12 atoms, 324 k-points, 162-point k-mesh for the optics, 218 bands, k·p interpolation between the k-points): 2.5 min on 4 vCPUs (AMD EPYC)."]}}